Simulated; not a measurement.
{"material": "amorphous SiO₂/largely crystalline HfO₂ with an oxide layer of 75% Pr and 25% Zr", "family": "dipole layers between amorphous silica and largely crystalline hafnia", "design": {"dopant": "Zr", "codopant": "Pr", "share": 75}, "added_cations_1e14_per_cm2": {"Pr": 5.44, "Zr": 1.81}, "method": "Learned potentials made this structure. NEP89 quenched the two films, and PET-MAD relaxed them, and then, with every mass set to 25 u, melted the middle of the stack at 5000 K, held it at 3200 K for 4.5 ps, cooled it to 1400 K in 9 ps and then to 100 K, and relaxed it. r²SCAN in our DFT code at 500 eV (PAW, Γ point, dipole correction) then relaxed it for up to 12 steps, towards 0.12 eV/Å. Atoms tagged 0 stayed where the potentials put them, and those tagged 2 moved as one body. The undoped stacks' and crystalline oxides' values were calculated beforehand in our DFT code, with the same PAW files. A threshold shift is the vacuum step of a blank, which is the same stack with a layer of HfO₂, less this stack's. The learned potential is poor for open 4f shells, so it melted La in place of Pr, and only the DFT relaxation tells the two apart. There Pr is trivalent, with its 4f electrons held in the core, so their levels are left out of the gap.", "check_against_measurements": "This method missed its check: for six elements, differences between mean shifts were 0.32 V off, where 0.25 was allowed and predicting no change gives 0.44. That supports a large change's direction, and not its size. The other quantities are unchecked. No measured shift was compared for Pr. No measured shift was compared for Zr.", "limits": "There is no silicon channel, gate metal or fixed charge, and the layer was put at the interface by hand. The potentials have no explicit long-range electrostatics. PET-MAD's energies favour large dipoles more than r²SCAN's do, so it probably exaggerates differences between layers. The slab's free faces can set its gap. The melt's height is fixed by an assumed volume for each oxide, which the added thickness mostly repeats.", "note": "This is one small glass. Its step scatters from glass to glass by 0.6 to 1.2 V, depending on the layer, so only the mean of many is a prediction. A state's shares are as our DFT code divides it among the atoms, and another division would give other shares.", "caution": "Some of these results are doubtful; see the notes after them.", "zero_of_the_shifts": "The blank only adds HfO₂ to HfO₂, which should shift nothing, yet its vacuum step lies 0.26 ± 0.05 V from that of the stack with no layer, for an unknown cause. So the zero of these shifts is unsure by about that much, and those from the blank were mostly more negative than the measured ones.", "threshold_shift_of_all_cells_V": {"mean": -0.411, "standard_error": 0.062, "cells": 128, "mean_from_the_stack_with_no_layer": -0.146}, "r2SCAN": {"vacuum_step_hafnia_less_silica_eV": -2.155, "slab_gap_eV": 3.75, "highest_filled_state_shares": {"O": 0.94, "Si": 0.04, "Hf": 0.0, "Pr": 0.02, "Zr": 0.0}, "lowest_empty_state_shares": {"O": 0.45, "Si": 0.0, "Hf": 0.43, "Pr": 0.12, "Zr": 0.0}, "threshold_shift_V": 1.387, "largest_force_left_eV_per_angstrom": 0.111, "dopants": {"Pr": {"effective_coordination_number": 5.59, "oxygen_bond_angstrom": 2.411, "share_of_its_oxygens_on_Si": 0.5, "share_of_its_oxygens_on_Hf": 0.56}, "Zr": {"effective_coordination_number": 5.05, "oxygen_bond_angstrom": 2.069, "share_of_its_oxygens_on_Si": 0.55, "share_of_its_oxygens_on_Hf": 0.36}}, "Si_O_Si_bridges": 39, "oxygens_on_one_Si": 19, "O_O_bonds": 0}, "structure_from_the_learned_potentials": {"cell_angstrom": [10.5, 10.5, 30.0], "elements": "O Si Si O O Si Si O O Si O O O O O O Si Si O O O O O Si O O O O O Si O O Si Si Si O O O O O Si O Si O O Si O Si O O O O O O Si Si Si O Si O Si O O O O O Si Si Si O O O O O Hf O O O O O Hf O Hf O Hf O O O O Hf O O O O O Hf O Hf Hf O Hf O O Hf Hf O O O O Hf O O Hf O O Hf Hf O Hf Hf O Hf Hf O O O Hf O O O O Hf O Hf O O Hf Hf O O O O O O Pr Zr O O O O O O O O O Pr O Pr Pr O Pr Zr O O Pr", "tags": "100010010110110111110011000011111010011100101100100110011100101100100111222212212121221211222221122221211212112212211212111111212112211222111111111111111111111111111", "positions_angstrom": [[2.51, 5.316, 12.958], [0.858, 0.258, 6.867], [0.683, 7.931, 6.52], [0.767, 7.976, 8.15], [2.757, 1.131, 10.565], [5.648, 7.048, 6.774], [1.409, 3.101, 6.932], [6.381, 6.4, 11.129], [6.904, 7.275, 5.722], [3.548, 0.723, 11.949], [10.378, 0.912, 14.458], [8.52, 2.298, 8.395], [8.709, 9.358, 14.488], [5.142, 0.405, 11.706], [2.857, 6.079, 8.239], [9.69, 4.815, 16.876], [10.49, 6.216, 16.99], [3.429, 2.195, 14.499], [8.545, 7.958, 11.321], [2.154, 8.374, 10.003], [10.346, 3.455, 6.674], [1.143, 9.414, 5.985], [2.977, 0.753, 15.12], [9.188, 9.431, 11.395], [4.306, 6.373, 6.118], [8.108, 4.556, 7.173], [7.948, 8.412, 7.806], [8.141, 2.042, 5.922], [6.351, 2.71, 12.429], [7.82, 2.67, 9.794], [8.577, 5.502, 12.07], [1.261, 5.947, 10.579], [7.129, 9.671, 14.202], [8.178, 8.204, 6.186], [6.674, 1.087, 11.956], [1.36, 10.481, 8.39], [1.685, 6.778, 5.992], [4.19, 3.105, 9.482], [6.772, 0.677, 13.688], [0.514, 1.906, 17.376], [8.206, 0.493, 6.475], [6.148, 6.028, 7.922], [9.148, 4.021, 12.266], [6.993, 0.261, 7.57], [0.246, 4.206, 12.519], [10.214, 9.867, 14.104], [1.627, 2.932, 8.52], [8.802, 3.104, 6.998], [10.072, 9.598, 10.034], [5.395, 8.51, 7.503], [6.852, 3.969, 9.424], [8.909, 3.132, 10.93], [3.812, 6.481, 10.594], [9.749, 0.4, 6.99], [2.838, 5.842, 6.645], [2.705, 2.629, 9.761], [7.973, 6.511, 10.96], [6.315, 9.254, 9.779], [6.639, 9.308, 8.239], [1.596, 1.596, 6.299], [1.543, 4.837, 11.756], [2.412, 4.269, 6.36], [6.336, 8.452, 13.49], [6.892, 1.531, 10.347], [9.667, 7.594, 5.996], [8.064, 9.692, 5.48], [2.469, 6.729, 9.743], [0.899, 9.18, 9.241], [7.376, 5.182, 8.491], [8.377, 6.037, 9.445], [2.26, 3.622, 10.993], [3.145, 9.852, 12.778], [4.514, 6.56, 22.708], [4.184, 8.31, 24.519], [3.035, 10.06, 24.093], [6.992, 4.81, 24.473], [8.891, 2.843, 18.675], [9.437, 8.313, 24.516], [7.035, 10.064, 22.513], [7.693, 2.291, 16.249], [0.371, 1.311, 22.986], [0.218, 4.955, 20.888], [5.628, 4.81, 22.994], [0.943, 9.058, 14.858], [3.038, 3.06, 24.091], [1.74, 4.816, 24.469], [3.542, 0.174, 19.435], [7.041, 6.554, 22.511], [0.487, 8.297, 20.744], [7.032, 0.492, 17.013], [4.511, 3.06, 22.7], [4.51, 10.063, 22.708], [9.762, 6.564, 22.703], [1.739, 1.311, 24.459], [9.436, 4.816, 24.519], [9.804, 8.434, 18.682], [5.754, 8.429, 20.823], [8.291, 6.561, 24.096], [5.626, 1.313, 22.998], [9.434, 1.306, 24.515], [8.289, 3.062, 24.101], [3.638, 7.324, 14.601], [1.786, 3.064, 22.507], [9.996, 1.171, 18.989], [2.841, 5.436, 14.965], [7.041, 3.061, 22.515], [0.767, 9.897, 18.647], [9.762, 3.065, 22.711], [0.74, 1.109, 20.623], [7.262, 10.074, 20.468], [9.756, 10.061, 22.698], [6.995, 8.31, 24.465], [7.832, 4.135, 17.539], [1.786, 10.058, 22.506], [1.79, 6.56, 22.506], [5.042, 1.8, 19.192], [6.71, 6.681, 20.222], [4.18, 1.315, 24.519], [4.428, 8.75, 18.729], [3.038, 6.56, 24.094], [0.563, 6.66, 18.51], [1.864, 9.887, 20.425], [4.421, 4.835, 18.495], [7.96, 5.511, 19.072], [3.049, 5.438, 19.692], [6.167, 10.016, 18.749], [0.377, 4.815, 22.992], [7.044, 4.872, 15.863], [1.742, 8.313, 24.463], [8.74, 10.258, 18.069], [9.49, 7.514, 16.911], [8.289, 10.06, 24.095], [6.992, 1.315, 24.474], [1.514, 6.376, 20.36], [6.104, 3.522, 18.599], [4.182, 4.806, 24.514], [0.375, 8.314, 22.988], [5.624, 8.312, 22.995], [5.389, 6.874, 18.608], [5.887, 1.19, 20.882], [5.91, 4.987, 20.839], [8.573, 1.047, 20.492], [8.615, 3.451, 13.685], [2.923, 8.171, 19.88], [4.938, 4.416, 11.225], [2.879, 9.184, 14.789], [4.078, 5.324, 16.579], [10.35, 9.52, 12.527], [8.005, 10.462, 11.775], [3.529, 2.966, 18.69], [3.404, 2.049, 12.893], [3.556, 9.128, 16.924], [2.375, 3.331, 15.042], [8.261, 8.264, 19.95], [4.872, 2.546, 15.053], [5.079, 8.35, 11.356], [5.396, 4.983, 13.827], [10.364, 2.909, 15.307], [2.569, 1.054, 17.389], [6.55, 9.576, 15.76], [8.406, 3.71, 20.701], [6.556, 3.355, 14.407], [5.223, 1.231, 17.322], [1.199, 6.01, 15.898], [5.925, 6.752, 15.22]]}, "structure_after_r2SCAN": {"cell_angstrom": [10.5, 10.5, 30.0], "elements": "O Si Si O O Si Si O O Si O O O O O O Si Si O O O O O Si O O O O O Si O O Si Si Si O O O O O Si O Si O O Si O Si O O O O O O Si Si Si O Si O Si O O O O O Si Si Si O O O O O Hf O O O O O Hf O Hf O Hf O O O O Hf O O O O O Hf O Hf Hf O Hf O O Hf Hf O O O O Hf O O Hf O O Hf Hf O Hf Hf O Hf Hf O O O Hf O O O O Hf O Hf O O Hf Hf O O O O O O Pr Zr O O O O O O O O O Pr O Pr Pr O Pr Zr O O Pr", "tags": "100010010110110111110011000011111010011100101100100110011100101100100111222212212121221211222221122221211212112212211212111111212112211222111111111111111111111111111", "positions_angstrom": [[2.486, 5.373, 12.9], [0.858, 0.258, 6.867], [0.683, 7.931, 6.52], [0.767, 7.976, 8.15], [2.703, 1.151, 10.516], [5.648, 7.048, 6.774], [1.409, 3.101, 6.932], [6.356, 6.448, 11.026], [6.904, 7.275, 5.722], [3.528, 0.755, 11.87], [10.455, 1.084, 14.237], [8.52, 2.298, 8.395], [8.684, 9.614, 14.503], [5.111, 0.423, 11.604], [2.857, 6.079, 8.239], [9.602, 4.924, 16.622], [10.385, 6.331, 16.727], [3.445, 2.274, 14.383], [8.568, 7.956, 11.29], [2.163, 8.397, 9.999], [10.346, 3.455, 6.674], [1.143, 9.414, 5.985], [3.021, 0.824, 14.991], [9.172, 9.439, 11.369], [4.306, 6.373, 6.118], [8.108, 4.556, 7.173], [7.948, 8.412, 7.806], [8.141, 2.042, 5.922], [6.341, 2.752, 12.316], [7.819, 2.669, 9.779], [8.513, 5.507, 12.017], [1.224, 5.978, 10.529], [7.118, 9.696, 14.057], [8.178, 8.204, 6.186], [6.633, 1.106, 11.899], [1.36, 10.481, 8.39], [1.685, 6.778, 5.992], [4.208, 3.078, 9.451], [6.643, 0.698, 13.632], [0.387, 2.023, 17.117], [8.206, 0.493, 6.475], [6.148, 6.028, 7.922], [9.141, 4.051, 12.189], [6.993, 0.261, 7.57], [0.238, 4.245, 12.466], [10.206, 10.029, 14.041], [1.627, 2.932, 8.52], [8.802, 3.104, 6.998], [10.064, 9.617, 10.017], [5.395, 8.51, 7.503], [6.852, 3.969, 9.424], [8.934, 3.133, 10.882], [3.779, 6.511, 10.585], [9.749, 0.4, 6.99], [2.838, 5.842, 6.645], [2.716, 2.645, 9.73], [7.949, 6.542, 10.904], [6.34, 9.253, 9.78], [6.639, 9.308, 8.239], [1.596, 1.596, 6.299], [1.54, 4.876, 11.698], [2.412, 4.269, 6.36], [6.424, 8.433, 13.324], [6.939, 1.486, 10.304], [9.667, 7.594, 5.996], [8.064, 9.692, 5.48], [2.449, 6.752, 9.716], [0.899, 9.18, 9.241], [7.376, 5.182, 8.491], [8.395, 6.04, 9.415], [2.299, 3.682, 10.945], [3.121, 9.885, 12.691], [4.258, 6.689, 22.416], [3.928, 8.438, 24.227], [2.78, 10.189, 23.801], [6.737, 4.939, 24.181], [8.931, 3.075, 18.458], [9.181, 8.442, 24.224], [6.78, 10.192, 22.221], [7.56, 2.42, 16.09], [0.116, 1.439, 22.694], [-0.03, 5.089, 20.616], [5.373, 4.938, 22.702], [0.888, 9.219, 14.868], [2.783, 3.188, 23.798], [1.485, 4.944, 24.177], [3.358, 0.281, 19.228], [6.786, 6.683, 22.219], [0.255, 8.425, 20.451], [6.848, 0.579, 16.708], [4.256, 3.189, 22.408], [4.254, 10.191, 22.416], [9.507, 6.692, 22.411], [1.483, 1.439, 24.167], [9.18, 4.944, 24.227], [9.638, 8.574, 18.386], [5.546, 8.583, 20.535], [8.036, 6.689, 23.804], [5.371, 1.441, 22.706], [9.178, 1.435, 24.222], [8.034, 3.19, 23.809], [3.622, 7.412, 14.509], [1.53, 3.193, 22.215], [9.837, 1.316, 18.691], [2.858, 5.526, 14.878], [6.786, 3.189, 22.223], [0.625, 10.019, 18.357], [9.506, 3.193, 22.419], [0.508, 1.211, 20.362], [7.107, 10.236, 20.207], [9.5, 10.189, 22.406], [6.739, 8.438, 24.173], [7.753, 4.211, 17.297], [1.53, 10.186, 22.214], [1.535, 6.688, 22.214], [4.935, 1.862, 18.9], [6.565, 6.847, 19.935], [3.925, 1.443, 24.227], [4.271, 8.869, 18.59], [2.782, 6.688, 23.802], [0.409, 6.795, 18.246], [1.659, 9.998, 20.149], [4.353, 4.922, 18.444], [7.779, 5.638, 18.832], [2.84, 5.532, 19.45], [6.003, 10.218, 18.509], [0.121, 4.943, 22.7], [7.048, 5.047, 15.656], [1.487, 8.441, 24.171], [8.57, 10.395, 17.814], [9.369, 7.618, 16.624], [8.034, 10.188, 23.803], [6.736, 1.443, 24.182], [1.305, 6.486, 20.079], [6.077, 3.523, 18.444], [3.927, 4.935, 24.222], [0.12, 8.442, 22.696], [5.368, 8.44, 22.702], [5.274, 7.048, 18.352], [5.669, 1.279, 20.642], [5.58, 5.176, 20.459], [8.335, 1.268, 20.18], [8.601, 3.479, 13.599], [2.732, 8.272, 19.689], [4.93, 4.481, 11.143], [2.824, 9.263, 14.7], [4.09, 5.402, 16.486], [10.323, 9.512, 12.513], [7.981, 10.45, 11.823], [3.443, 3.06, 18.467], [3.422, 2.106, 12.782], [3.423, 9.236, 16.785], [2.372, 3.389, 14.944], [8.073, 8.417, 19.66], [4.875, 2.702, 14.902], [5.034, 8.373, 11.314], [5.347, 5.112, 13.664], [10.432, 3.118, 15.085], [2.433, 1.14, 17.188], [6.433, 9.511, 15.588], [8.202, 3.823, 20.422], [6.527, 3.526, 14.248], [5.044, 1.299, 17.013], [1.15, 6.088, 15.707], [5.87, 6.908, 15.144]]}, "notes_on_the_results": {"known_limit": "Where our DFT code holds a lanthanide's 4f shell in the core, it uses pslibrary's PAW files with an added f projector. That projector was set by agreement with VASP, so a repeat in VASP isn't wholly independent. "}, "run_times": ["melt and quench of 2 cells with the learned potential PET-MAD, 64 runs (165 atoms): 2,134 to 5,197 s each on 4 vCPUs (AMD EPYC, Intel Xeon).", "r²SCAN relaxation in our DFT code, 128 runs (165 atoms): 143 to 984 s each on 16 vCPUs (AMD EPYC, Intel Xeon).", "HSE06 single point in our DFT code, 4 runs (165 atoms): 661 to 1,002 s each on 16 vCPUs (AMD EPYC, Intel Xeon)."]}